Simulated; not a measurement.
{"step": "Ru(OH)* → Ru* + OH*", "face": "CsCl-type RuSi(110)", "about": "Part of a network of reactions for the thermal atomic layer deposition of RuSi on itself. The slab was cut from the crystal at rev-vdW-DF2's lattice (a = 2.931 Å), and is 6.3 Å thick, with its lowest 50% of atoms held and Ru and Si outermost. In rev-vdW-DF2 it had the lowest surface energy of 8 endings of 5 low-index faces that aren't polar, each in its smallest cell, at chemical potentials midway between those of the film's equilibria with its two neighbouring solids. In rev-vdW-DF2's tests of this slab with Cl, CO and an adatom, a finer k-mesh than the energies' moved an energy of adsorption by up to 0.03 eV (1.5%), a wider cell (where the site was the same) by 0.02 eV (1.1%), and more held layers by 0.04 eV (2.2%), where the percentages are of those energies' mean size. The film is taken to be this form of the crystal, though it may grow in another, or be amorphous.", "method": "Plane-wave PAW DFT in our DFT code. rev-vdW-DF2 made the structures and vibrations, from starts that learned potentials proposed, and r²SCAN+rVV10, optB88-vdW and RPBE are single points on those structures. optB88-vdW is close kin to rev-vdW-DF2, so their agreement shows little, and RPBE has no dispersion, so it binds large fragments too weakly. A star marks what is adsorbed. Each fragment is alone in its cell on a clean face, where a film that grows is crowded and rough. Energies are electronic, with no zero-point energy unless they say so. The slab is Ru32Si32, with its lowest 32 atoms held, in a cell of 0.97 nm² by 22.5 Å, with a dipole correction. Its k-mesh is 2×2 shifted for structures and 3×3 for energies, which are extrapolated from a Gaussian smearing of 0.2 eV. Each energy had a search for lower electronic states. rev-vdW-DF2's also tested for a magnet, and the other methods have spin only where it found one. Wavenumbers are with the slab held still, so by the reduced mass the stretch of a bond to one of its atoms is too low, by up to about half where that atom is much the lighter. Reactants and products are each at their lowest found, and apart, from runs that aren't among those timed here. Atoms count as bonded within 1.22 times the sum of their covalent radii plus 0.1 Å, and hollows of different stacking aren't told apart.", "search": "The learned potential PET-MAD began 18 scans and 40 guesses with the bonds half made, and refined the lowest, which it also tried at 24 other places. Another learned potential climbed from 32 copies of the lowest tops. DFT tried 3 of the lowest paths, and a lower one may exist. Moves between sites and conformers are taken to be faster than the step. One calculator jumped between all these structures, which is the likely cause of any warning on its trajectory's energy.", "known_errors": ["Against 15 barriers of small molecules on Ru, Rh, Ir and NiAl, derived from measurements (three are those of functionals that match molecular beams, one of them RPBE), the mean absolute error was 0.41 eV (46% of the mean size) in rev-vdW-DF2, 0.50 (55%) in r²SCAN+rVV10, 0.35 (39%) in optB88-vdW and 0.16 (18%) in RPBE. On average rev-vdW-DF2 put the 7 from the gas 0.56 eV (77%) too low, the 5 splittings on the surface 0.29 eV (31%) too low and the 3 recombinations 0.28 eV (22%) too high. In rev-vdW-DF2, 29 differences between them of over 0.2 eV (0.87 on average) were 58% off, and 86% had the right sign. So rev-vdW-DF2 missed our pass mark (0.2 eV and 25%, with differences under 50% off and 85% right in sign). RPBE met it. Trends between faces are barely tested. No measured case had a halogen, a precursor or a large ligand, or was on Mo or a silicide.", "In all 26 whole reactions that were checked against tabulated enthalpies (of metal halides, carbonyls and RuO₄), all four methods put the way from the gaseous precursor to the film too far uphill, by a mean 1.6 to 1.9 eV a molecule (47% to 57% of the mean size). Their spread doesn't show this error, and how it's shared among the steps is unknown.", "A random 162 steps were searched again on PET-MAD alone, about three times as hard and from another seed. In rev-vdW-DF2 its top was over 0.1 eV lower (about 14% of a typical barrier) in 24, and that much higher in 11. Only 10 of the lower ones were converged saddles that lead to the products, and those were at most 0.5 eV lower.", "As a test of the program alone, VASP made r²SCAN+rVV10 single points on the same structures for 1099 steps of smaller fragments without spin. Its barriers differed from our DFT code's by a mean 0.004 eV (0.6% of their mean size), and by at most 0.03."], "outcome": "The top is a saddle that was converged on DFT's forces, with a negative curvature along its mode. DFT relaxations from its two sides gave the structures before and after it. Those could stop at 0.05 eV/Å, so either may be a shelf and no true minimum.", "top_above_the_reactants_eV": {"rev-vdW-DF2": 0.8, "r²SCAN+rVV10": 0.63, "optB88-vdW": 0.66, "RPBE": 0.81, "range": "0.18 eV, 25% of their mean size (0.17 eV without RPBE)"}, "reaction_energy_eV": {"rev-vdW-DF2": 0.4, "r²SCAN+rVV10": 0.28, "optB88-vdW": 0.24, "RPBE": 0.37, "range": "0.16 eV, 50% of their mean size (0.16 eV without RPBE)", "signs": "agree"}, "rates": {"about": "By transition-state theory, at kT/h over the highest in free energy of the top and the two sides, with no tunnelling, diffusion or count of equivalent paths. Where two fragments meet, a constant is per site, and is to be multiplied by both coverages. The adsorbate's atoms vibrate harmonically on a rigid slab, with imaginary modes and those under 50 cm⁻¹ raised to that, which understates the entropy of what is loosely bound.", "°C": [200, 300, 400], "forward": {"rev-vdW-DF2_zero_point_change_to_the_top_eV": -0.01, "rev-vdW-DF2_prefactor_over_the_top_at_300_°C_per_s": "1.8e+12", "log10_rate_constant_per_s": {"rev-vdW-DF2": [3.8, 5.3, 6.3], "r²SCAN+rVV10": [5.6, 6.8, 7.6], "optB88-vdW": [5.3, 6.6, 7.4], "RPBE": [3.7, 5.2, 6.3], "range": [1.9, 1.6, 1.3], "range_without_RPBE": [1.8, 1.5, 1.3]}}, "backward": {"rev-vdW-DF2_zero_point_change_to_the_top_eV": 0.0, "rev-vdW-DF2_prefactor_over_the_top_at_300_°C_per_s": "1.5e+12", "log10_rate_constant_per_s": {"rev-vdW-DF2": [8.0, 8.7, 9.2], "r²SCAN+rVV10": [8.4, 9.1, 9.5], "optB88-vdW": [7.8, 8.6, 9.1], "RPBE": [7.6, 8.4, 8.9], "range": [0.8, 0.7, 0.6], "range_without_RPBE": [0.6, 0.5, 0.4]}}}, "in_rev-vdW-DF2": {"apart": {"Ru(OH)*": "Ru to 2 Ru and 2 Si", "Ru*": "Ru to 2 Ru and 2 Si", "OH*": "O to 1 Si"}, "along_the_path": {"before": {"eV_against_the_top_on_the_structures_mesh": -0.23, "parting_Ru1–O2_Å": 2.2, "bonded": "Ru to 2 Ru and 2 Si; O to 1 Si"}, "top": {"eV_against_the_top_on_the_structures_mesh": 0.0, "parting_Ru1–O2_Å": 2.91, "bonded": "Ru to 2 Ru and 2 Si; O to 1 Si"}, "after": {"eV_against_the_top_on_the_structures_mesh": -0.08, "parting_Ru1–O2_Å": 3.2, "bonded": "Ru to 2 Ru and 2 Si; O to 1 Ru and 1 Si"}}, "at_the_top": {"bonds_to_the_slab_Å": {"Ru1–Si(s)": [2.24, 2.31], "Ru1–Ru(s)": [2.46, 2.88], "O2–Si(s)": [1.73]}, "own_bonds_Å": {"O2–H3": 0.98}, "bader_charge_e": -1.38, "bader_charges_e": {"Ru1": -0.61, "O2": -1.32, "H3": 0.56}, "work_function_eV": {"clean": 5.14, "with_it": 4.71}, "d_band_centre_of_the_bonded_atoms_when_clean_eV": -1.33, "moment_of_the_cell_μB": 1.2, "largest_move_of_a_slab_atom_Å": 0.85, "wavenumbers_cm-1": "94i 101 140 169 194 381 545 754 3620", "structure_Å": "Ru1 0.00 0.00 1.56; O2 0.68 2.74 2.25; H3 1.47 3.15 2.64; Si(s) 0.88 1.96 0.72; Si(s) -1.17 -0.97 -0.09; Ru(s) 1.64 -0.85 -0.07; Ru(s) -1.78 1.54 -0.11"}}, "notes_on_the_results": {"doubts": ["The top moves an atom of the slab by 0.85 Å, so it doesn't simply lie on the face as that was cut."]}, "run_times": ["a search for a fragment's poses with the learned potential PET-MAD (67 atoms): 123 s on 16 vCPUs (Intel Xeon).", "a search for a step's saddles with the learned potential PET-MAD (67 atoms): 909 s on 16 vCPUs (AMD EPYC).", "rev-vdW-DF2 search for a saddle and its ends in our DFT code, with the learned potential PET-MAD choosing the steps, 2 runs (67 atoms): 540 to 831 s each on 16 vCPUs (AMD EPYC).", "rev-vdW-DF2 relaxation of a slab in our DFT code (64 atoms): 22 s on 16 vCPUs (AMD EPYC).", "rev-vdW-DF2 single point on a slab in our DFT code, with a search for lower electronic states, 3 runs (64 to 67 atoms): 13 to 309 s each on 16 vCPUs (AMD EPYC).", "r²SCAN+rVV10 single point on a slab in our DFT code, with a search for lower electronic states, 2 runs (64 to 67 atoms): 57 to 300 s each on 16 vCPUs (AMD EPYC).", "optB88-vdW single point on a slab in our DFT code, with a search for lower electronic states, 2 runs (64 to 67 atoms): 25 to 217 s each on 16 vCPUs (AMD EPYC).", "RPBE single point on a slab in our DFT code, with a search for lower electronic states, 2 runs (64 to 67 atoms): 15 to 174 s each on 16 vCPUs (AMD EPYC).", "searches for saddles and their ends with a learned potential, and not DFT (67 atoms): 24 s on one shared H100.", "rev-vdW-DF2 force constants of an adsorbate by finite differences in our DFT code (67 atoms): 389 s on 16 vCPUs (AMD EPYC)."]}